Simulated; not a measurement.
{"formula": "FeAu4", "space_group": "I4/m", "property": "relaxed structure and formation energy", "method": {"name": "r²SCAN", "program": "our DFT code", "known_error": "On magnetic metals in our tests, it missed measured formation enthalpies by 0.08 eV per atom and volumes by 2% on average. Its competing phases and elements may have used any of our builds. Put on one zero, their energies agreed within 0.13 meV per atom in nine of ten, but about one magnetic run in fifty ended in another state."}, "notes": ["A learned potential took the relaxation's first steps, and DFT finished it. No distortion of lower symmetry was looked for, except any that an order of spins or orbitals brings, so the crystal may be unstable against one.", "The values with spin–orbit coupling rest on a further run, with no atom moved and the spins started along c. All the others leave it out. In our tests on six compounds, our DFT code and VASP differed by 0.01 eV per atom on average in the coupling's effect on the formation energy.", "The hull is built from a list of measured and predicted phases of these elements, in the same method. Most of those were relaxed by a learned potential and then loosely by DFT, which in a few left the potential's cell as it was.", "In our tests the cohesive energies of 22 transition metals missed by 0.4 eV per atom on average, and a compound carries its elements' errors in proportion.", "The states at the Fermi level are averaged over about 0.1 eV.", "The formation energy is relative to ferromagnetic bcc Fe and fcc Au.", "Our list of phases has no other structure of this formula, so none was compared.", "r²SCAN puts the magnetic metals Cr, Fe and Co too low in energy beside many of their compounds, so one that has been made can seem unstable, most of all where that element is among its competing phases. In our tests, the formation energies of CoSb, Co₂P, Zr₂Co, HfCo₂, FeGe, FeSi and Cr₃Si lay about 0.1 to 0.2 eV per atom above measured ones, but those of Pt's alloys with Cr or Fe (CrPt₃, FePt, FePt₃ and Fe₃Pt) lay about as far below.", "A non-collinear magnetic order, of which none was calculated, may be lower.", "r²SCAN can give a metal moments that are too large, or that the real one lacks, and can choose the wrong order."], "caution": "Some of these results are doubtful; see the notes after them.", "structure": {"cell": {"a": 6.478, "c": 3.981}, "sites": [["Fe", "2a", 0, 0, 0], ["Au", "8h", 0.2058, 0.3978, 0]], "relaxed_in": "r²SCAN", "before_relaxation": {"source": "a calculated one from the Alexandria database", "space_group": "I4/m", "cell": {"a": 6.48, "c": 4.071}, "sites": [["Fe", "2a", 0, 0, 0], ["Au", "8h", 0.2052, 0.3962, 0]]}}, "values": {"formation_energy_eV_per_atom": 0.052, "energy_above_hull_meV_per_atom": 52, "cohesive_energy_eV_per_atom": 3.62, "band_gap_eV": 0.0, "states_at_fermi_level_per_eV_per_atom": 0.43, "unenhanced_sommerfeld_coefficient_mJ_per_K2_per_mol_of_atoms": 1.02, "density_g_per_cm3": 16.77, "volume_Å3_per_atom": 16.71, "magnetic_order": "antiferromagnetic", "kind_of_order_is_decided_in_this_method": true, "net_moment_μB_per_formula_unit": 0.0, "formation_energy_with_spin_orbit_eV_per_atom": 0.039, "band_gap_with_spin_orbit_eV": 0.0, "states_at_fermi_level_with_spin_orbit_per_eV_per_atom": 0.44, "dimensions_of_bonding": 3, "is_polar": false, "nearest_neighbours_Å": {"Au–Au": 2.82, "Fe–Au": 2.83}, "neighbours": {"Fe": "12 Au (8 at 2.83 and 4 at 2.90 Å) [cuboctahedron]", "Au": "9 Au at 2.82 to 2.98 Å and 3 Fe (2 at 2.83 and 1 at 2.90 Å) [cuboctahedron]"}, "shortest_distances_of_other_pairs_Å": {"Fe–Fe": 3.98}, "lowest_mixture_of_other_formulas": [{"formula": "Au", "share_of_atoms": 0.8}, {"formula": "Fe", "share_of_atoms": 0.2}], "energy_above_that_mixture_meV_per_atom": 52}, "measured": ["Measured on FeAu4 (alloy, Fm-3m): saturation moment per atom 0.52 μB (saturation magnetisation at 5 K)."], "notes_on_the_results": {"notes": ["The relaxed crystal is itself among the listed phases, one built by analogy with a form of MnAu₄.", "In its magnetic order, a distortion strains the crystal by up to 1.6% and shifts atoms by up to 0.01 Å, which is averaged out in the structure that is given."]}, "run_times": {"relaxation_and_ground_state": ["The learned potential PET-OMat, first guess at the structure, which DFT may not use (5 atoms): 6 s on 4 vCPUs (AMD EPYC).", "Our DFT code, r²SCAN single point, 5 runs (5 atoms): from 9 s (108 k-points, spin-polarised) to 43 s (1,215 k-points, spin-polarised) on 4 vCPUs (Intel Xeon), summing to 1.8 min.", "Our DFT code, r²SCAN single point, 8 runs (spin-polarised): from 21 s (5 atoms, 1,440 k-points) to 72 s (10 atoms, 720 k-points) on 16 vCPUs (Intel Xeon), summing to 5.2 min.", "Our DFT code, r²SCAN relaxation, 2 runs (spin-polarised): 14 s (5 atoms, 500 k-points, 6 steps) and 60 s (10 atoms, 280 k-points, 7 steps) on 16 vCPUs (Intel Xeon).", "Our DFT code, r²SCAN single point (10 atoms, 324 k-points, spin-polarised, light settings): 39 s on 16 vCPUs (Intel Xeon).", "Our DFT code, r²SCAN single point with band energies, 2 runs (10 atoms, 720 k-points, spin-polarised): 74 s (bands at 365 k-points) and 2.3 min (bands at 364 k-points) on 16 vCPUs (Intel Xeon).", "Our DFT code, r²SCAN single point with density of states (10 atoms, 140 k-points, 1,120-point k-mesh for the density of states, spin-polarised): 41 s on 16 vCPUs (Intel Xeon).", "Our DFT code, r²SCAN+SOC single point with density of states (10 atoms, 140 k-points, 1,120-point k-mesh for the density of states): 2.9 min on 16 vCPUs (Intel Xeon).", "Together these used 3.9 vCPU-hours."]}}